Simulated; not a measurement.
{"formula": "Y3Ni2Al9", "space_group": "Immm", "property": "relaxed structure and formation energy", "method": {"name": "r²SCAN", "program": "dft", "known_error": "On alloys and other crystals with few anions or none in our tests, it missed measured formation enthalpies by 0.05 eV per atom and volumes by 1.5% on average. Its competing phases and elements may have used any of our builds. Put on one zero, their energies agreed within 0.13 meV per atom in nine of ten, but about one magnetic run in fifty ended in another state."}, "notes": ["A learned potential took the relaxation's first steps, and DFT finished it. No distortion of lower symmetry was looked for, except any that an order of spins or orbitals brings, so the crystal may be unstable against one.", "The hull is built from a list of measured and predicted phases of these elements, in the same method. Most of those were relaxed by a learned potential and then loosely by DFT, which in a few left the potential's cell as it was.", "In our tests the cohesive energies of 22 transition metals missed by 0.4 eV per atom on average, and a compound carries its elements' errors in proportion.", "The states at the Fermi level are averaged over about 0.1 eV.", "A label such as Y1 counts that element's sites, in the structure's order.", "The formation energy is relative to hcp Y (ferromagnetic in r²SCAN, unlike the real metal; the moments lower that metal by about 40 meV per Y atom), ferromagnetic fcc Ni and fcc Al.", "Our list of phases has no other structure of this formula, so none was compared."], "values": {"formation_energy_eV_per_atom": -0.549, "energy_above_hull_meV_per_atom": 53, "cohesive_energy_eV_per_atom": 4.41, "band_gap_eV": 0.0, "states_at_fermi_level_per_eV_per_atom": 0.37, "unenhanced_sommerfeld_coefficient_mJ_per_K2_per_mol_of_atoms": 0.87, "density_g_per_cm3": 4.14, "volume_Å3_per_atom": 17.98, "magnetic_order": "none", "dimensions_of_bonding": 3, "is_polar": false, "nearest_neighbours_Å": {"Ni–Al": 2.44, "Al–Al": 2.59, "Y–Al": 3.09, "Y–Ni": 3.09}, "neighbours": {"Y1": "12 Al at 3.14 Å, 4 Ni at 3.54 Å and 2 Y at 3.79 Å", "Y2": "2 Ni at 3.09 Å, 14 Al (10 at 3.09 to 3.12 and 4 at 3.63 to 3.64 Å) and 1 Y at 3.79 Å", "Ni": "8 Al (2 at 2.44, 4 at 2.55 and 2 at 2.97 Å) and 2 Y at 3.09 Å", "Al1": "4 Al at 2.60 Å, 4 Ni at 2.97 Å and 4 Y at 3.09 Å", "Al2": "2 Ni at 2.55 Å, 5 Al at 2.59 to 2.90 Å and 4 Y (2 at 3.12, 1 at 3.14 and 1 at 3.64 Å)", "Al3": "1 Ni at 2.44 Å, 4 Al (2 at 2.59, 1 at 2.68 and 1 at 2.82 Å) and 4 Y (2 at 3.12 and 2 at 3.14 Å)"}, "lowest_mixture_of_other_formulas": [{"formula": "YAl2", "space_group": "Fd-3m", "share_of_atoms": 0.643, "formation_energy_eV_per_atom": -0.581, "structure_is_from": "the Materials Project"}, {"formula": "Ni2Al3", "space_group": "P-3m1", "share_of_atoms": 0.357, "formation_energy_eV_per_atom": -0.64, "structure_is_from": "the Materials Project"}], "energy_above_that_mixture_meV_per_atom": 53}, "structure": {"cell": {"a": 4.201, "b": 9.894, "c": 12.108}, "sites": [["Y", "2a", 0, 0, 0], ["Y", "4i", 0, 0, 0.3127], ["Ni", "4h", 0, 0.2118, 0.5], ["Al", "2d", 0.5, 0, 0.5], ["Al", "8l", 0, 0.2815, 0.1198], ["Al", "8l", 0, 0.3646, 0.3422]], "relaxed_in": "r²SCAN", "before_relaxation": {"source": "a calculated one from the Alexandria database", "space_group": "Immm", "cell": {"a": 4.226, "b": 9.935, "c": 12.149}, "sites": [["Y", "2a", 0, 0, 0], ["Y", "4i", 0, 0, 0.3122], ["Ni", "4h", 0, 0.2091, 0.5], ["Al", "2d", 0.5, 0, 0.5], ["Al", "8l", 0, 0.2815, 0.1213], ["Al", "8l", 0, 0.3657, 0.3431]]}}, "notes_on_the_results": {"notes": ["The relaxed crystal is itself among the listed phases, one from Alexandria.", "No lower state came from starting with parallel or opposed spins."]}, "run_times": {"relaxation_and_ground_state": ["The learned potential PET-OMat, first guess at the structure, which DFT may not use (14 atoms): 9 s on 4 vCPUs (Intel Xeon).", "r²SCAN single point, 9 runs (14 atoms): from 10 s (135 k-points, light settings) to 25 s (135 k-points, spin-polarised, light settings) on 4 vCPUs (AMD EPYC), summing to 2.4 min.", "r²SCAN single point, 5 runs: from 9 s (14 atoms, 375 k-points) to 20 s (28 atoms, 72 k-points, spin-polarised, light settings) on 16 vCPUs (AMD EPYC), summing to 83 s.", "r²SCAN relaxation (14 atoms, 160 k-points, 6 steps): 12 s on 16 vCPUs (AMD EPYC).", "r²SCAN single point with band energies (14 atoms, 192 k-points, bands at 166 k-points): 9 s on 16 vCPUs (AMD EPYC).", "Together these used 38 vCPU-minutes."]}}